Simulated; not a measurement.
{"formula": "BiGeF5", "space_group": "P1", "property": "surface energy and band edges", "of": {"face": "(0 1 0)", "terminations": ["F, with Ge (out of GeF) at 1.31 Å and F at 1.57 Å beneath it as cut", "F (out of GeF), with Bi at 1.54 Å beneath it as cut"]}, "method": {"name": "r²SCAN on a slab", "program": "dft"}, "notes": ["The cut isn't flat, but goes round some atoms.", "The slab's two sides differ, so its energy and stress are their means, and any pair of numbers is in the order of the terminations.", "The slab is bare and stoichiometric. A learned potential (PET-OMat) chose its cut.", "The values leave out spin–orbit coupling.", "The remaining notes are on the crystal's structure and ground state.", "Without spin–orbit coupling, the gap in r²SCAN of a compound of Pb, Bi or Po can be far wider than the real one, as it is in PbTe and Bi₂Te₃.", "With spin–orbit coupling a gap in r²SCAN is usually too narrow, so it needn't be nearer the real one than the gap without."], "caution": "Some of these results are doubtful; see the notes after them.", "values": {"mean_surface_energy_J_per_m2": null, "ionisation_energy_eV": null, "electron_affinity_eV": null}, "structure": {"cell": {"a": 4.938, "b": 6.8, "c": 7.163, "alpha": 97.31, "beta": 107.9, "gamma": 93.8}, "sites": [["Bi", "1a", 0, 0, 0], ["Bi", "1a", 0.4874, 0.4942, 0.0231], ["Ge", "1a", 0.1819, 0.736, 0.4634], ["Ge", "1a", 0.7424, 0.2378, 0.561], ["F", "1a", 0.0941, 0.2777, 0.7887], ["F", "1a", 0.1046, 0.9684, 0.3376], ["F", "1a", 0.0682, 0.8384, 0.6738], ["F", "1a", 0.1177, 0.6597, 0.0518], ["F", "1a", 0.3078, 0.3032, 0.1862], ["F", "1a", 0.5937, 0.4268, 0.6988], ["F", "1a", 0.6308, 0.0429, 0.6954], ["F", "1a", 0.6102, 0.8367, 0.9966], ["F", "1a", 0.7506, 0.2293, 0.0717], ["F", "1a", 0.7841, 0.6256, 0.3326]], "relaxed_in": "r²SCAN", "starting_structure": "a calculated one from the Alexandria database", "slab": {"atoms": 42, "thickness_A": 20.1, "surface_cell": {"a": 4.94, "b": 7.16, "gamma": 72.1}}}, "ground_state": {"method": "r²SCAN", "program": "dft", "energy_above_hull_meV_per_atom": 47, "magnetic_order": "none"}, "notes_on_the_results": {"notes": ["As cut, the slab has an electric field inside, from a polar cut or from charge that passes between its sides, and it wasn't relaxed. Another termination of this face needn't have one. Such a field tilts a slab's levels, and makes its energy depend on its thickness. So its figures are unreliable, and none is given as a value.", "The cut breaks 8.9 Bi–F (2.29 to 2.45 Å) bonds per nm², besides 3.0 Bi–F (2.67 Å) contacts, for the two new faces together.", "The remaining notes are on the crystal's structure and ground state.", "The crystal's relaxation moved far from the starting structure."], "on_the_method": {"known_error": "None applies, since it gives no value."}}, "run_times": {"this_property": ["The learned potential PET-OMat, first guess at the structure, which DFT may not use (14 atoms): 7 s on 4 vCPUs (AMD EPYC).", "The learned potential PET-OMat, screening and relaxations of candidate slabs, 6 runs (at most 128 atoms): from 2.4 min (1 face) to 9.9 min (14 faces) on 16 vCPUs, summing to 25 min.", "r²SCAN single point, 28 runs: from 11 s (28 atoms, 45 k-points) to 14 min (168 atoms, 28 k-points, cell with vacuum) on 16 vCPUs, summing to 62 min.", "r²SCAN single point, 6 runs (14 atoms): from 15 s (48 k-points) to 26 s (75 k-points) on 4 vCPUs, summing to 2.0 min.", "r²SCAN single point with band energies, 2 runs (14 atoms, bands at 1 k-point): 10 s (24 k-points) and 13 s (40 k-points) on 4 vCPUs (Intel Xeon).", "HSE06 single point with band energies (14 atoms, 24 k-points, bands at 3 k-points): 15 s on 16 vCPUs (AMD EPYC).", "Together these used 23 vCPU-hours.", "These runs were for 9 cuts of its faces together."]}}